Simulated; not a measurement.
{"formula": "BaAu2SnS4", "space_group": "C222_1", "property": "point defect", "of": {"defect": "N on S's site", "site": ["S", "8c", 0.2152, 0.3222, 0.0055]}, "method": {"name": "r²SCAN+rVV10 supercell at one k-point, searched from several starting structures in PBEsol, corrected for its size, and set against HSE06's band edges", "program": "VASP 6.6.1, with our DFT code for the band edges and the permittivity, and pydefect 0.10.1 for the correction", "known_error": "Twenty-four acceptors' levels were 0.26 eV from measured ones on average, and mostly too deep, and localised holes were up to 0.8 eV too deep; formation energies were 0.5 eV off for Schottky and Frenkel pairs, nearly all in halides, and a like calculation of neutral oxygen vacancies was 0.8 eV off."}, "notes": ["Charges from +1 to −1 were calculated, in a supercell of 48 atoms whose images lie 11.0 Å apart. There, at one mean-value k-point, away from Γ, VASP relaxed eleven defect structures with PBEsol, and then, with r²SCAN+rVV10, the best at each charge that the defect held. A relaxation stops, often at its first step in the second functional, once it is predicted to gain under 4 meV more in the first or 8 meV in the second, and that gain is counted. One that runs out of steps may have up to 50 meV left. The size correction (after Kumagai and Oba) uses a static permittivity of 9.9 to 13.0 by axis. Of two sites it is on the one that is lowest at a charge of −1, by 0.10 eV in PBEsol. Its other charges were started only there, and on another site its levels may differ.", "N₂ is taken as no richer than at 1000 K and 1 bar, and all else is at 0 K.", "Only the nearest neighbours are listed, so longer bonds may be left out."], "caution": "Some of these results are doubtful; see the notes after them.", "values": {"host_band_gap_eV": 1.48, "stable_charges": [0, -1], "further_charges_may_be_stable": true, "transition_levels": [{"charges": "0/-1", "above_valence_band_eV": 0.25, "below_conduction_band_eV": 1.23}], "formation_energy_with_fermi_level_at_valence_band_top_eV": {"0": 3.93, "-1": 4.18}, "formation_energy_with_fermi_level_in_mid_gap_eV": 3.44, "growth_for_these_energies": {"favours_the_defect": "most", "chemical_potentials_from_elements_at_0_K_eV": {"N": -1.03, "S": -0.26}, "in_equilibrium_with": ["elemental Au", "N₂ gas at 1000 K and 1 bar", "solid BaSnS₃ from the Materials Project"]}, "unpaired_electrons": {"0": 1, "-1": 0}}, "structure": {"cell": {"a": 6.709, "b": 10.991, "c": 10.955}, "sites": [["Ba", "4b", 0, 0.2201, 0.25], ["Au", "8c", 0.003, 0.0932, 0.5971], ["Sn", "4a", 0.499, 0, 0], ["S", "8c", 0.2152, 0.3222, 0.0055], ["S", "8c", 0.2137, 0.4885, 0.3202]], "relaxed_in": "r²SCAN+rVV10", "starting_structure": "a calculated one from the Open Quantum Materials Database"}, "ground_state": {"method": "r²SCAN+rVV10", "program": "our DFT code", "energy_above_hull_meV_per_atom": 0, "magnetic_order": "none"}, "notes_on_the_results": {"notes": ["Aligned by the mean electrostatic potential, HSE06's valence-band top lies 0.28 eV below r²SCAN+rVV10's, and its conduction-band bottom 0.22 eV above r²SCAN+rVV10's, whose gap is 0.98 eV with the supercell's settings. These values leave out spin–orbit coupling, which narrows the ground state's gap by 0.08 eV. Unless it is said below, a deep level stays put while those edges move, so its depth changes by that edge's shift.", "At the level (0/−1) the hole is localised on and around one N (one with 1 Au, 2 Ba and 1 Sn neighbours). Its energy is taken from the orbital that it empties, in the distorted cell with that orbital filled, since r²SCAN would spread it out, and moves with the valence-band top from r²SCAN to HSE06. In our tests holes that spread this far over their neighbours came out 0.2 to 0.3 eV too deep in a cell of the usual size. So this acceptor may really be shallow. It isn't known whether the defect can turn positive, since no starting structure put a second hole into the first one's distortion.", "At a charge of −1, it has 1 Sn at 2.03 Å, 2 Au at 2.07 to 3.23 Å and 2 Ba at 2.85 to 2.89 Å, where S had 2 Au at 2.33 to 3.12 Å, 1 Sn at 2.43 Å and 1 Ba at 3.24 Å. At a charge of 0 the defect has the localised hole. 36% of its orbital is on one N, with 30% in all on two Au and 6% on one S nearby. The N's bond to Sn, of 2.03 Å, lengthens by 0.03 Å, its bond to Au, of 2.07 Å, shortens by 0.06 Å, and its 2 bonds to Ba, of 2.85 to 2.89 Å, lengthen by between 0.09 and 0.54 Å. The N moves 0.29 Å relative to those neighbours.", "The following capture's numbers are only for information, and aren't settled, since the carrier is loosely trapped, and in GaN such a one's emission came out 0.8 eV too low. At a charge of 0 the defect can capture an electron from the conduction-band bottom, which frees 1.23 eV. The atoms then move, by 5.8 amu^½ Å in mass-weighted distance, and give 0.42 eV to phonons, so the emission peaks at 0.81 eV. Of that relaxation, 0.13 eV is the correction for the cell's size, mostly for the ions' polarisation beyond it. The motion and its forces are only those within the cell. By the forces that set off that motion, the phonons' mean energy is 24 meV, and so the Huang–Rhys factor is 17. That makes the band 0.24 eV wide at half its height in the cold, and 0.36 eV at 300 K. The two states' parabolas cross 0.39 eV up, which is the classical barrier to capture without light. Any error in HSE06's gap passes into these energies.", "The remaining notes are on the crystal's structure and ground state.", "At its size, the gap in r²SCAN+rVV10 is typically 20 to 40% too narrow, by our tests, and can be under half the real one."]}, "run_times": {"this_property": ["Our DFT code, r²SCAN single point, 2 runs (16 atoms): 16 s (32 k-points) and 35 s (108 k-points) on 4 vCPUs (AMD EPYC).", "Our DFT code, r²SCAN single point with band energies (16 atoms, 32 k-points, bands at 54 k-points): 18 s on 16 vCPUs (AMD EPYC).", "Our DFT code, r²SCAN single point with band energies, 2 runs (16 atoms): 30 s (63 k-points, bands at 4 k-points) and 47 s (32 k-points, bands at 8 k-points) on 4 vCPUs.", "Our DFT code, HSE06 single point with band energies (16 atoms, 63 k-points, bands at 1 k-point): 1.9 min on 32 vCPUs (AMD EPYC).", "Our DFT code, r²SCAN DFPT Γ-point phonons, permittivity and Born charges with their ground state (16 atoms, 75 k-points, further k-points of its own for the field's response): 2.8 min on 16 vCPUs (AMD EPYC).", "pydefect, finite-size charge corrections, 14 runs: 2 to 4 s each on 4 vCPUs, summing to 39 s.", "Its runs, timed or not, include those on the perfect crystal, and any on an element, but not those behind its hull of competing phases."]}}